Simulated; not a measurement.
{"formula": "AgInTe1.25S0.75", "space_group": "I-42d", "property": "random alloy", "of": {"alloy": "AgIn(Te1-xSx)2", "x": 0.375}, "method": {"name": "r²SCAN+rVV10 on a special quasirandom cell of 80 atoms, at 0 K and without the entropy of mixing; the gap is HSE06's without spin–orbit coupling, self-consistent on one k-point, plus what a dense mesh adds in the end members, and with degenerate band edges averaged", "program": "The DFT code, and icet 4.0 for the arrangement", "known_error": "In our tests on 14 alloys of tetrahedral semiconductors, the gap (with spin–orbit coupling, where that was calculated) was on average 0.2 eV narrower than the measured one (mostly at low temperature); outside the nitrides the bowing was on average 0.1 eV off, and usually too small; and six alloys' interaction parameters lay on average 0.03 eV from those fitted to phase diagrams, usually above."}, "notes": ["The distances are means over each shared site's 4 nearest atoms.", "The formation energy is relative to fcc Ag, fcc In, trigonal Te and orthorhombic S₈."], "values": {"band_gap_eV": 0.97, "band_gap_with_spin_orbit_eV": 0.87, "gap_type": "direct", "valence_top_at": "Γ", "conduction_bottom_at": "Γ", "bowing_at_this_x_eV": 0.85, "bowing_with_spin_orbit_eV": 0.77, "end_members_gaps_in_this_structure_eV": {"AgInTe2": 0.99, "AgInS2": 1.48}, "mixing_energy_meV_per_atom": 22.0, "interaction_parameter_eV_per_shared_site": 0.188, "formation_energy_eV_per_atom": -0.389, "density_g_per_cm3": 5.7, "volume_Å3_per_atom": 29.56, "volume_above_vegards_law_percent": -0.7, "mean_nearest_neighbour_distances_Å": {"Ag–Te": 2.79, "Ag–S": 2.56, "In–Te": 2.79, "In–S": 2.51}}, "structure": {"cell": {"a": 6.234, "c": 12.174}, "sites": [["Ag", "4a", 0, 0, 0], ["In", "4b", 0, 0, 0.5], [{"Te": 0.625, "S": 0.375}, "8d", 0.2501, 0.25, 0.125]], "relaxed_in": "r²SCAN+rVV10", "starting_structure": "one between the relaxed AgInTe2 and AgInS2, both begun in the structure of AgInTe2, which is a measured one from the Crystallography Open Database"}, "ground_state": {"method": "r²SCAN+rVV10", "program": "dft", "energy_above_hull_meV_per_atom": 35}, "notes_on_the_results": {"notes": ["The gap with spin–orbit coupling is HSE06's, less the 0.10 eV that the coupling takes from r²SCAN+rVV10's gap in this cell.", "Among measured and predicted phases the hull is of AgInTe2 (I-42d), AgIn5S8 (F-43m) and Ag2Te (P2_1/c), and lies 13 meV per atom below the end members in this structure, from which the mixing energy is taken.", "The structure is the supercell's average, in AgInTe2's symmetry, and the atoms lie up to 0.56 Å from its sites. A learned potential took the relaxation's first steps, and DFT finished it."]}, "run_times": {"this_property": ["r²SCAN+rVV10 single point, 4 runs (8 atoms): from 6 s (32 k-points, spin-polarised) to 13 s (128 k-points) on 4 vCPUs, summing to 37 s.", "r²SCAN+rVV10 relaxation (8 atoms, 75 k-points, 4 steps): 10 s on 4 vCPUs (AMD EPYC 9R45).", "r²SCAN+rVV10 single point with band energies, 2 runs (8 atoms, 5×5×5 k-mesh): 11 s (bands at 3 k-points) and 65 s (bands at 61 k-points) on 4 vCPUs.", "r²SCAN+rVV10+SOC single point with band energies, 2 runs (8 atoms, 75 k-points): 10 s (bands at 9 k-points) and 49 s (with a search for the band edges over many further k-points) on 16 vCPUs.", "The learned potential PET-MAD, first guess at the structure, which DFT may not use (8 atoms): 15 s on 4 vCPUs (AMD EPYC).", "r²SCAN+rVV10 single point, 5 runs (8 atoms): from 9 s (200 k-points) to 16 s (80 k-points) on 4 vCPUs (AMD EPYC), summing to 62 s.", "r²SCAN+rVV10 relaxation (8 atoms, 5×5×5 k-mesh, 5 steps): 13 s on 4 vCPUs (AMD EPYC).", "r²SCAN+rVV10 relaxation (80 atoms, 2×2×2 k-mesh, 4 steps): 96 s on 16 vCPUs (AMD EPYC).", "r²SCAN+rVV10 single point with band energies, 4 runs (8 atoms): from 7 s (10 k-points, bands at 1 k-point) to 18 s (147 k-points, bands at 70 k-points) on 4 vCPUs (AMD EPYC), summing to 41 s.", "r²SCAN+rVV10 single point with band energies (80 atoms, 1 k-point, bands at 1 k-point): 25 s on 16 vCPUs (AMD EPYC).", "The learned potential PET-MAD, relaxations of the shaken end members, with the choice of their supercell (80 atoms): 52 s on 4 vCPUs (AMD EPYC).", "HSE06 single point with band energies, 4 runs (8 atoms, bands at 1 k-point): from 12 s to 19 s (both of those: 75 k-points) on 16 vCPUs (AMD EPYC), summing to 59 s.", "icet and the learned potential PET-MAD, search for a special quasirandom structure, and its relaxation to start DFT from (80 atoms): 51 s on 4 vCPUs (AMD EPYC).", "r²SCAN+rVV10+SOC single point with band energies, 2 runs (8 atoms, 10 k-points, bands at 1 k-point): 11 to 20 s each on 4 vCPUs (AMD EPYC).", "r²SCAN+rVV10+SOC single point with band energies (80 atoms, 1 k-point, bands at 1 k-point): 1.7 min on 16 vCPUs (AMD EPYC).", "HSE06 single point with unfolded bands (80 atoms, 1 k-point, bands at 1 k-point): 14 min on 32 vCPUs (AMD EPYC).", "Together these used 9.2 vCPU-hours.", "Of these, the runs added for a random alloy's supercell (methods run: r²SCAN+rVV10, a learned potential, HSE06, r²SCAN+rVV10+SOC) used 9.0 vCPU-hours.", "A calculation may also rest on runs that weren't added for it.", "Its runs, timed or not, include those on its pure end members."]}}